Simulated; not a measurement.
{"formula": "Tl2RhNp3O12", "space_group": "P1", "property": "refractive index and optical absorption", "method": {"name": "r²SCAN by independent particles, moved to HSE06's gap, without excitons, local fields, phonons or spin–orbit coupling", "program": "dft", "known_error": "We have no test on magnets, and in our tests on 54 other crystals with direct gaps over 1.2 eV, it missed the refractive index measured below the gap by 3% on average."}, "notes": ["Spin–orbit coupling, which is left out, splits a partly filled f shell, and may change the gap and this spectrum markedly.", "The onsets share the error of HSE06's gap. We have no test on such magnets, and in our tests on four magnetic dioxides of actinides HSE06 missed the measured gap by 0.3 eV on average.", "Coordinates of k are in the reciprocal axes of the conventional cell.", "The remaining notes are on the crystal's structure and ground state.", "A partly filled 5f shell has several states in r²SCAN, and a calculation can end in one that is up to 0.1 eV per atom above the lowest, with another gap and another ranking of the magnetic orders. An order of the 5f electrons can distort a crystal far more here than it really does: in our tests it strained a cubic one by 3.5%.", "The ground state's moments on neptunium are the spins alone, without the orbital moments that spin–orbit coupling brings. The real moments on neptunium, and their order, may be quite different, or they may vanish.", "r²SCAN puts the filled 5f levels of neptunium too high and the empty ones too low, so the real gap may be much wider than r²SCAN's, as it was by 1.5 to 2 eV in our tests of three dioxides.", "The magnetic orders were compared without spin–orbit coupling, which is strong on Rh, and can change which is lowest.", "r²SCAN can choose the wrong magnetic order, or give one to a crystal that really has none."], "caution": "Some of these results are doubtful; see the notes after them.", "values": {"refractive_index_at_long_wavelengths": 2.46, "electronic_permittivity": 6.03, "refractive_index_at_589_nm": 2.28, "refractive_index_at_589_nm_by_polarisation": {"at 37° from c": 1.95, "at 24° from b": 2.26, "at 32° from a": 2.58}, "birefringence_at_long_wavelengths": 0.303, "birefringence_at_589_nm": 0.627, "abbe_number": null, "onset_of_direct_absorption_at_1_per_μm_eV": 1.41, "onset_above_band_gap_eV": 0.0, "onset_of_direct_absorption_at_10_per_μm_eV": 1.47, "direct_absorption_at_589_nm_per_μm": 0.026, "efficiency_of_an_ideal_solar_cell_0.5_μm_thick_by_direct_absorption_percent": 26.1}, "structure": {"cell": {"a": 7.483, "b": 7.851, "c": 10.865, "alpha": 89.86, "beta": 86.06, "gamma": 89.54}, "sites": [["Tl", "1a", 0, 0, 0], ["Tl", "1a", 0.0454, 0.4822, 0.2303], ["Tl", "1a", 0.5127, 0.475, 0.5004], ["Tl", "1a", 0.6082, 0.9128, 0.7411], ["Rh", "1a", 0.2472, 0.8854, 0.3099], ["Rh", "1a", 0.7474, 0.3847, 0.8102], ["Np", "1a", 0.0007, 0.6376, 0.5615], ["Np", "1a", 0.2456, 0.3875, 0.8117], ["Np", "1a", 0.4963, 0.1366, 0.0622], ["Np", "1a", 0.5005, 0.6356, 0.0595], ["Np", "1a", 0.7435, 0.8875, 0.3125], ["Np", "1a", 0.9983, 0.1373, 0.5586], ["O", "1a", 0.0068, 0.8817, 0.249], ["O", "1a", 0.0087, 0.3739, 0.4889], ["O", "1a", 0.1798, 0.0623, 0.4361], ["O", "1a", 0.1807, 0.6961, 0.4207], ["O", "1a", 0.1994, 0.582, 0.666], ["O", "1a", 0.2076, 0.2122, 0.6937], ["O", "1a", 0.2852, 0.5628, 0.9294], ["O", "1a", 0.3001, 0.1874, 0.9524], ["O", "1a", 0.3097, 0.0672, 0.1929], ["O", "1a", 0.3096, 0.7073, 0.1834], ["O", "1a", 0.485, 0.4038, 0.1278], ["O", "1a", 0.4848, 0.8794, 0.3722], ["O", "1a", 0.5093, 0.871, 0.9893], ["O", "1a", 0.5112, 0.3958, 0.7487], ["O", "1a", 0.6756, 0.1948, 0.9257], ["O", "1a", 0.6837, 0.5646, 0.931], ["O", "1a", 0.6961, 0.0803, 0.167], ["O", "1a", 0.7051, 0.7063, 0.193], ["O", "1a", 0.7889, 0.066, 0.4306], ["O", "1a", 0.8044, 0.6849, 0.4488], ["O", "1a", 0.8073, 0.207, 0.685], ["O", "1a", 0.8164, 0.569, 0.6903], ["O", "1a", 0.9781, 0.9025, 0.6298], ["O", "1a", 0.9808, 0.3692, 0.8713]], "relaxed_in": "r²SCAN", "starting_structure": "a calculated one from the Alexandria database"}, "ground_state": {"method": "r²SCAN", "program": "dft", "energy_above_hull_meV_per_atom": 76, "magnetic_order": "ferrimagnetic", "kind_of_order_is_decided_in_this_method": false}, "notes_on_the_results": {"notes": ["Every transition is moved up by 1.16 eV, which makes the least direct gap 1.41 eV, as in HSE06. That is also its band gap.", "The transition across r²SCAN's least direct gap, at a point near k = (0.38, 0.01, 0.28), is weak: its Kane energy 2|p|²/m is 0.02 eV, as a mean over polarisations. No transition at that point up to 3.0 eV higher has a mean Kane energy of 1 eV. But absorption is strong just above that gap, so the transition across the least direct gap doesn't describe the edge.", "The polarisations' onsets lie close together: their spread, from where one reaches 1 per μm to where all do, is 0.07 eV.", "Up to 8 eV, the mean ε₂, smoothed by 0.1 eV, has peaks of 5.3 at 1.6 eV and 5.8 at 7.2 eV.", "Light of 589 nm lies above the direct gap, so the index there is the real part of a complex one, which we haven't tested and which can change fast with the wavelength. The mean index rises by 0.6875 from 656 to 486 nm, for an Abbe number of 1.9, which doesn't count, since the crystal absorbs at or near those wavelengths.", "Sunlight (AM1.5G) offers 32.6 mA/cm² above the band gap of 1.41 eV, of which a film 500 nm thick on a mirror, with no reflection at its front, absorbs 25.7. With only the radiative loss of a perfect absorber with that gap, a film's efficiency would be 26.1%. That is as uncertain as the absorption near the edge.", "The shift exceeds the gap that it corrects, so the strength of the absorption near the edge is uncertain. Where that absorption is strong, the index is uncertain too, even at long wavelengths. In a magnet one shift for all transitions is crude, and those within an ion's own shell, which colour many such crystals, are missing. With Tl and Np, spin–orbit coupling could lower the edge by anything from almost nothing to about 1.2 eV, and no value from this spectrum is corrected for that. If p, d or f levels of Tl and Np form a band edge, spin–orbit coupling mixes them, which can brighten a weak or forbidden transition, though not one that parity forbids. r²SCAN misplaces the f levels of Np, so the transitions from or to them are unreliable.", "HSE06 can hold up moments and open a false gap in a compound of a 4d or 5d metal that is really a metal, as many ruthenates and molybdates are.", "The remaining notes are on the crystal's structure and ground state.", "The crystal's relaxation began in space group R-3m with 18 atoms in the primitive cell, and didn't keep that symmetry.", "Against the structure on which the magnetic orders were first compared, the lowest one's relaxation shifts atoms by up to 0.99 Å.", "The magnetic order is in doubt, since the runs that ranked the orders may have filled the orbitals differently.", "The ground state's band edges weren't searched for again with spin–orbit coupling, so its gap with that may be too wide."]}, "run_times": {"this_property": ["HSE06 single point with band energies, with its SCF unconverged (36 atoms, 12 k-points, bands at 8 k-points, spin-polarised): 85 s on 32 vCPUs (AMD EPYC).", "HSE06 single point with band energies, 2 runs (36 atoms, 12 k-points, bands at 8 k-points, spin-polarised): 17 to 27 min each on 32 vCPUs (AMD EPYC).", "PBEsol+U single point, 2 runs (36 atoms, 4 k-points, spin-polarised): 33 s to 4.0 min each on 4 vCPUs (AMD EPYC).", "PBEsol+U search for the lowest filling of the orbitals (36 atoms, 4 k-points, spin-polarised, light settings): 3.3 min on 4 vCPUs (AMD EPYC).", "r²SCAN single point with independent-particle optics (36 atoms, 216 k-points, 208 empty bands, k·p interpolation between the k-points, spin-polarised): 60 min on 32 vCPUs (AMD EPYC).", "r²SCAN single point with independent-particle optics (36 atoms, 216 k-points, 1 k-point for the optics, 125 empty bands, spin-polarised): 82 min on 16 vCPUs (Intel Xeon).", "Together these used 79 vCPU-hours."]}}